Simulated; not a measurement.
{"molecule": "BBr", "what": "The cross section and rate for the ionisation of boron monobromide by electrons, with its polarisability, in the gas", "formula": "BBr", "about": "Each species is calculated as one molecule in vacuum, in its lowest form found. Molecules are chosen to fill series, and some have never been made.", "series": ["The ions of MBr, in the gas", "The ions of BX, in the gas", "The ions of BHₙBr, in the gas", "The ions of BMeₙBr, in the gas", "The ions of BFₙBr, in the gas", "The ions of BClₙBr, in the gas", "The ions of BBrₙ, in the gas", "The ions of BBrIₙ, in the gas"], "method": {"structure": "The lowest form found of the neutral, a singlet, from starts that the learned potential OrbMol-v2 proposed. It was relaxed in ωB97X-D3(BJ), in PySCF.", "cross_section": "The binary-encounter-Bethe (BEB) model of Kim and Rudd (Phys. Rev. A 50, 3954), a formula with no fitted constant, on the binding and kinetic energies of Hartree–Fock orbitals from PySCF 2.15.1. Those are in def2-TZVP. The level with the largest share (98%) of the orbital that ωB97X-D3(BJ)'s ion lacks is moved to ωB97M-V's vertical ionisation energy, as is any that lies above that, and the others keep Hartree–Fock's energies, which are often too deep. The rates depend strongly on those levels, so they're rougher than the peak. It's the total over all the ions that a collision gives, but leaves out excitation followed by autoionisation. Orbitals of like energies are listed together. Atoms beyond Ne have that basis uncontracted, and SBKJC core potentials, after Huo and Kim (Chem. Phys. Lett. 319, 576). Ionisation from those cores is left out.", "on_G₀W₀'s_levels": "The same sum, on ωB97X-D3(BJ)'s orbitals in that basis, with their binding energies from PySCF's G₀W₀ (density-fitted, by analytic continuation), and with no level moved. Each estimates a band of the photoelectron spectrum, without spin–orbit coupling, though beyond about 20 eV a real band often breaks up into satellites. Levels that DFT puts deeper than 40 eV only keep DFT's energies, and are marked so. A level's make-up is Löwdin's, in the free atoms' orbitals.", "dipole_and_polarisability": "ωB97M-V without its VV10 term, in PySCF, with all electrons in x2c-TZVPPall and diffuse functions. The polarisability is the electronic part alone, from the dipole in small static fields."}, "checks_against_measurements": ["On 13 measured peak cross sections of main-group molecules (etchants, CO2 and halides of Si, Ga, Ge and Sn), BEB on Hartree–Fock's levels is off by a mean of 1.54 Å² (20.6%), and it misses the limits that were set beforehand (20% in values, 50% in their differences, and 85% of those with the right sign). Its mean signed error is -9.8%, and its largest is 3.71 Å². Its differences between related molecules are 38% off, and 10 of the 11 that are clearly not zero have the right sign. On those 13, BEB on G₀W₀'s levels is off by 22.7%, and misses the limits too. On 7 more (alcohols, oxides of nitrogen and C2H2), which are too few to judge, the two are off by 12.5% and 20.6%, or 16.1% and 19.5% with a rough value for SiMe4.", "The rates, and the cross sections away from the peak, aren't checked.", "On 240 measured photoelectron bands up to 20 eV, of 50 small closed-shell molecules with no metal (matched in order), G₀W₀ is off by a mean of 0.24 eV (1.6%) and at most 1.0 eV, which passes the limit of 3% that was set beforehand. On 58 measured first bands of closed shells, many with heavy atoms, G₀W₀ is off by a mean of 0.15 eV (1.3%) and at most 0.5 eV, which passes the limit of 3% that was set beforehand. Radicals' aren't checked.", "On 16 measured polarisabilities (of hydrides, halides, three metallocenes and OsO4), ωB97M-V is off by a mean of 0.31 Å³ (3.6%), which passes the limit of 6% that was set beforehand, as do its trends. Its mean signed error is -2.2%, and its largest is 0.93 Å³. Its differences between related molecules are 11% off, and 23 of the 23 that are clearly not zero have the right sign."], "vertical_ionisation_energy_eV": {"ωB97M-V": 9.93, "PBE0-D3(BJ)": 9.7, "r²SCAN-D4": 9.54, "B2GP-PLYP-D3(BJ)": 9.71, "CCSD(T)": 9.92}, "Hartree–Fock_orbitals_[binding_eV,kinetic_eV,electrons]": [[10.2, 23.4, 2, "moved to the ionisation energy"], [12.7, 17.4, 4], [17.0, 23.7, 2], [29.6, 14.2, 2], [210.3, 297.4, 2]], "BEB_cross_section_Å²": {"10 eV": 0.0104, "12 eV": 0.337, "15 eV": 1.24, "20 eV": 2.77, "30 eV": 4.59, "50 eV": 5.81, "70 eV": 5.88, "100 eV": 5.5, "200 eV": 4.11, "500 eV": 2.3, "1000 eV": 1.37}, "its_peak": {"eV": 62, "Å²": 5.91}, "BEB_rate_coefficient_for_Maxwellian_electrons_m³_per_s": {"kT = 2 eV": {"value": 2e-16, "with_the_methods'_highest_and_lowest_ionisation_energies": [2e-16, 2.4e-16]}, "kT = 3 eV": {"value": 1.6e-15, "with_the_methods'_highest_and_lowest_ionisation_energies": [1.6e-15, 1.8e-15]}, "kT = 5 eV": {"value": 9.8e-15, "with_the_methods'_highest_and_lowest_ionisation_energies": [9.8e-15, 1.1e-14]}, "kT = 10 eV": {"value": 4.7e-14, "with_the_methods'_highest_and_lowest_ionisation_energies": [4.7e-14, 4.9e-14]}}, "on_G₀W₀'s_levels": {"G₀W₀_levels_[binding_eV,kinetic_eV,electrons,make-up]": [[10.0, 24.4, 2, "52% B 2s, 27% B 2p"], [12.5, 17.7, 4, "89% Br 4p"], [16.3, 24.4, 2, "58% Br 4p, 30% B 2s"], [25.6, 14.4, 2, "80% Br 4s"], [189.6, 296.6, 2, "100% B 1s", "DFT's"]], "BEB_cross_section_Å²": {"10 eV": 0.00147, "12 eV": 0.316, "15 eV": 1.27, "20 eV": 2.84, "30 eV": 4.76, "50 eV": 6.02, "70 eV": 6.09, "100 eV": 5.68, "200 eV": 4.24, "500 eV": 2.37, "1000 eV": 1.41}, "its_peak": {"eV": 62, "Å²": 6.12}, "BEB_rate_coefficient_for_Maxwellian_electrons_m³_per_s": {"kT = 2 eV": 2e-16, "kT = 3 eV": 1.6e-15, "kT = 5 eV": 1e-14, "kT = 10 eV": 4.9e-14}, "agreement": "Its first level, at 9.99 eV, is 1% above ωB97M-V's vertical ionisation energy. Its peak is 4% above that on Hartree–Fock's levels, and its rate at kT = 3 eV is 1% above theirs."}, "in_ωB97M-V": {"dipole_moment_D": 1.4, "mean_polarisability_Å³": 6.07}, "atoms_in_ωB97X-D3(BJ)_Å": "B 0.000 0.000 0.000; Br -1.455 0.583 1.053", "run_times": ["ωB97X-D3(BJ) relaxations of a neutral species, with its vibrations, and its single points in four functionals and with spin–orbit coupling, and its ions at that structure, its Hartree–Fock orbitals and its dipole in small fields, in PySCF (2 atoms): 49 s on 4 vCPUs (AMD EPYC).", "ωB97X-D3(BJ) single points of a neutral and its cation, with the neutral's Hartree–Fock orbitals and G0W0 levels, in PySCF (2 atoms): 8 s on 4 vCPUs (AMD EPYC)."]}